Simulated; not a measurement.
{"formula": "CrAu6Zn", "space_group": "P4/mmm", "property": "altermagnetism and spin splitting", "method": {"name": "r²SCAN", "program": "dft", "known_error": "Its classing of a given order agreed with a second analysis for all 137 antiferromagnets in our tests, so it is as sure as the calculated order and structure."}, "notes": ["The values leave out spin–orbit coupling.", "The remaining notes are on the crystal's structure and ground state.", "r²SCAN puts the magnetic metals Cr, Fe and Co too low in energy beside many of their compounds, so one that has been made can seem unstable, most of all where that element is among its competing phases.", "r²SCAN can give a metal moments that are too large, or that the real one lacks, and can choose the wrong order."], "values": {"is_altermagnet": false, "largest_spin_moment_within_a_sphere_μB": 3.88}, "structure": {"cell": {"a": 4.052, "c": 8.213}, "sites": [["Cr", "1a", 0, 0, 0], ["Au", "1c", 0.5, 0.5, 0], ["Au", "1d", 0.5, 0.5, 0.5], ["Au", "4i", 0, 0.5, 0.2517], ["Zn", "1b", 0, 0, 0.5]], "relaxed_in": "r²SCAN", "starting_structure": "a calculated one from the Alexandria database"}, "ground_state": {"method": "r²SCAN", "program": "dft", "energy_above_hull_meV_per_atom": 35, "magnetic_order": "antiferromagnetic"}, "notes_on_the_results": {"notes": ["In the calculated order, spins are parallel out to 8.10 Å, and opposed in all of the Cr–Cr pairs at 8.21 Å and in none at 9.06 Å. The real crystal's pattern can be another.", "It isn't an altermagnet, since a translation takes one spin's atoms to the other's, which makes the two spins' bands the same at every k-point. None of the orders that were searched is one."]}}